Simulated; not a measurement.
{"formula": "ZnAsF5", "space_group": "C2/c", "property": "point defect", "of": {"defect": "interstitial F"}, "method": {"name": "r²SCAN supercell at one k-point, searched from several starting structures in PBEsol, corrected for its size, and set against HSE06's band edges", "program": "VASP 6.6.1, with our DFT code for the band edges and the permittivity, and pydefect 0.10.1 for the correction"}, "notes": ["Charges from +1 to −1 were calculated, in a supercell of 70 atoms whose images lie 9.5 Å apart. There, at one mean-value k-point, away from Γ, VASP relaxed ten defect structures with PBEsol, and then, with r²SCAN, the best at each charge that the defect held. A relaxation stops, often at its first step in the second functional, once it is predicted to gain under 4 meV more in the first or 8 meV in the second, and that gain is counted. One that runs out of steps may have up to 50 meV left. The size correction (after Kumagai and Oba) uses a static permittivity of 8 to 22 by axis.", "Only its likeliest places were calculated, so a lower one may have been missed. Only the nearest neighbours are listed, so longer bonds may be left out. HSE06 often makes so wide a gap too narrow, by a few tenths of an eV or, in the widest, by over 2 eV, so levels may lie further from one edge or both than is given, and one just inside the true gap may be missed. The edges' error also passes into the formation energies of charged states, and of those with a shallow or localised carrier.", "The remaining notes are on the crystal's structure and ground state.", "The gap of a halide in r²SCAN is typically 25 to 35% too narrow, by our tests."], "caution": "Some of these results are doubtful; see the notes after them.", "values": {"host_band_gap_eV": 6.53, "stable_charges": [1, -1], "transition_levels": [{"charges": "+1/-1", "above_valence_band_eV": 2.97, "below_conduction_band_eV": 3.56}], "formation_energy_with_fermi_level_at_valence_band_top_eV": {"+1": -2.44, "-1": 3.5}, "formation_energy_with_fermi_level_in_mid_gap_eV": 0.23, "growth_for_these_energies": {"favours_the_defect": "most", "chemical_potentials_from_elements_at_0_K_eV": {"F": -2.27}, "in_equilibrium_with": ["the phases into which the crystal would decompose, in its place", "solid AsF₃ from the Materials Project", "solid ZnF₂ from the Materials Project", "solid Zn(AsF₆)₂ (structure by analogy)"]}, "opposite_growth": {"chemical_potentials_from_elements_at_0_K_eV": {"F": -3.03}, "in_equilibrium_with": ["the phases into which the crystal would decompose, in its place", "elemental As", "solid AsF₃ from the Materials Project"], "adds_to_formation_energy_eV": 0.76}}, "structure": {"cell": {"a": 7.144, "b": 7.391, "c": 7.218, "beta": 102.6}, "sites": [["Zn", "4a", 0, 0, 0], ["As", "4e", 0, 0.441, 0.25], ["F", "4e", 0, 0.9152, 0.25], ["F", "8f", 0.1027, 0.2704, 0.1307], ["F", "8f", 0.2216, 0.4242, 0.4632]], "relaxed_in": "r²SCAN", "starting_structure": "a calculated one from the Alexandria database"}, "ground_state": {"method": "r²SCAN", "program": "our DFT code", "energy_above_hull_meV_per_atom": 96, "magnetic_order": "none"}, "notes_on_the_results": {"notes": ["Aligned by the mean electrostatic potential, HSE06's valence-band top lies 0.81 eV below r²SCAN's, and its conduction-band bottom 0.47 eV above r²SCAN's, whose gap is 5.25 eV with the supercell's settings. Unless it is said below, a deep level stays put while those edges move, so its depth changes by that edge's shift.", "The level (+1/−1) takes more than one electron at once (negative U), and there the charge 0 lies 0.11 eV higher with its hole self-trapped (and its self-interaction taken out).", "At a charge of −1, it has 1 As at 1.81 Å, and one F atom has moved 1.0 Å away from it. At a charge of +1, it has 1 As at 1.70 Å, and one F atom has moved 1.2 Å towards it.", "These energies put the crystal 96 meV per atom above its competing phases of other formulas, so it is taken as level with them, which narrows the chemical potentials' range or fixes them. From its element at 0 K, whatever else that would form, it costs 2.27 eV less.", "The following capture's numbers are only for information, and aren't settled, since one of its two states is never stable. At a charge of 0 the defect can capture an electron from the conduction-band bottom, which frees 3.67 eV. The atoms then move, by 4.6 amu^½ Å in mass-weighted distance, and give 1.94 eV to phonons, so the emission peaks at 1.73 eV. Of that relaxation, 0.57 eV is the correction for the cell's size, mostly for the ions' polarisation beyond it. The motion and its forces are only those within the cell. By the forces that set off that motion, the phonons' mean energy is 60 meV, and so the Huang–Rhys factor is 32. That makes the band 0.81 eV wide at half its height in the cold, and 0.89 eV at 300 K. The two states' parabolas cross 0.39 eV up, which is the classical barrier to capture without light. Any error in HSE06's gap passes into these energies. This capture is at the level (0/−1), 2.86 eV above the valence-band top and 3.67 eV below the conduction-band bottom. That isn't among the levels above, since the state at a charge of 0 misses being stable by 0.11 eV where it comes nearest. In that state the hole traps itself. 39% of its orbital is on one As, with 50% in all on four F nearby. The As's 5 bonds to F, of 1.81 to 2.08 Å, shorten by between 0.05 and 0.21 Å.", "At a charge of +1 at least one starting structure didn't settle, or rearranged the whole cell, and is left out.", "With the Fermi level at the valence-band top, the formation energy is 0.64 eV at a charge of 0. By these runs that charge is never stable.", "F₂ is taken as no richer than at 1000 K and 1 bar, and all else is at 0 K. With the Fermi level less than 2.44 eV above the valence-band top, or less than 3.03 eV below the conduction-band bottom, its energy is below zero, so it would form until it had pushed the Fermi level back. No growth is in equilibrium with so unstable a crystal. Its own atoms' chemical potentials are on average 0.10 eV higher than those that are used, and one element's may be many times that, which would shift the formation energies, but not the levels.", "The remaining notes are on the crystal's structure and ground state.", "The crystal's relaxation moved far from the starting structure."], "on_the_method": {"known_error": "This sort of defect wasn't checked systematically, but donors' levels deeper than 0.1 eV were 0.4 eV from measured ones on average, and anion vacancies' 0.6 eV; formation energies were 0.5 eV off for Schottky and Frenkel pairs, nearly all in halides, and a like calculation of neutral oxygen vacancies was 0.8 eV off."}}, "run_times": {"this_property": ["Our DFT code, r²SCAN single point (14 atoms, 50 k-points): 13 s on 4 vCPUs (Intel Xeon).", "Our DFT code, r²SCAN single point (14 atoms, 240 k-points): 5 s on 16 vCPUs (AMD EPYC).", "Our DFT code, HSE06 single point with band energies (14 atoms, 45 k-points, bands at 6 k-points): 44 s on 16 vCPUs (AMD EPYC).", "Our DFT code, r²SCAN single point with band energies (14 atoms, 96 k-points, bands at 4 k-points): 29 s on 4 vCPUs (Intel Xeon).", "Our DFT code, r²SCAN DFPT Γ-point phonons, permittivity and Born charges with their ground state (14 atoms, 50 k-points, further k-points of its own for the field's response): 20 s on 16 vCPUs (AMD EPYC).", "pydefect, finite-size charge corrections, 17 runs: 2 to 3 s each on 4 vCPUs (AMD EPYC), summing to 37 s.", "Its runs, timed or not, include those on the perfect crystal, and any on an element, but not those behind its hull of competing phases."]}}